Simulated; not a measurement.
{"formula": "Co3GaN", "space_group": "Pm-3m", "property": "electric field gradients and quadrupole couplings", "method": {"name": "r²SCAN", "program": "dft", "known_error": "In our tests on 74 crystals, none a known magnet or with a U, 83 quadrupole couplings lay typically 10% from the measured ones, but small ones can be far off, and in four salts with nearly degenerate d orbitals Fe's Mössbauer splittings were mostly 1.6 to 3 times too large."}, "notes": ["The gradients are for atoms at rest. Vzz is the tensor's principal value of largest size. A coupling is the size of eQVzz/h, for the isotope's tabulated quadrupole moment Q (Stone, IAEA, INDC(NDS)-0833, 2021).", "The gradients are those of the magnetic state, whose order, uneven filling of the orbitals or slight distortion can give a site a gradient or an asymmetry that the structure's symmetry forbids. Where it makes a site's atoms differ, the largest is given. An NQR line leaves out the hyperfine field of that order, which would split it.", "The remaining notes are on the crystal's structure and ground state.", "r²SCAN can give a metal moments that are too large, or that the real one lacks, and can choose the wrong order.", "r²SCAN puts the magnetic metals Cr, Fe and Co too low in energy beside many of their compounds, so this crystal's energy above the hull may be too high."], "values": {"sites": {"Co": {"Vzz_1e21_V_per_m2": 2.71, "asymmetry": 0.0, "Vzz_axis": "along ⟨100⟩ (towards a neighbouring N)", "isotope": "59Co", "quadrupole_coupling_size_MHz": 27.5, "highest_NQR_line_MHz": 5.89}, "Ga": {"Vzz_1e21_V_per_m2": 0.0}, "N": {"Vzz_1e21_V_per_m2": 0.0}}}, "structure": {"cell": {"a": 3.722}, "sites": [["Co", "3c", 0, 0.5, 0.5], ["Ga", "1a", 0, 0, 0], ["N", "1b", 0.5, 0.5, 0.5]], "relaxed_in": "r²SCAN", "starting_structure": "a calculated one from the Alexandria database"}, "ground_state": {"method": "r²SCAN", "program": "dft", "energy_above_hull_meV_per_atom": 180, "magnetic_order": "ferromagnetic"}, "notes_on_the_results": {"notes": ["Among the atoms of Co, Vzz lies along 3 different directions.", "By Löwdin's projections, Co's d orbitals hold 7.83 electrons, and dxy + dx²−y² − (dxz + dyz)/2 − dz² is +0.52, with z along the axis of Vzz. These counts move charge from anions to cations, so they compare only between sites with like neighbours, and to about 0.03 electron. A positive imbalance makes Vzz more positive, but uneven p orbitals, which aren't counted, often outweigh it."]}, "run_times": {"this_property": ["r²SCAN single point with electric field gradients, 2 runs (5 atoms, spin-polarised): 28 s (3,456 k-points) and 54 s (8,788 k-points) on 4 vCPUs (AMD EPYC).", "r²SCAN single point (5 atoms, 13×13×13 k-mesh, spin-polarised): 20 s on 4 vCPUs (AMD EPYC).", "Together these used 6.8 vCPU-minutes."]}}